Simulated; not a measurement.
{"formula": "Ca4GdO(BO3)3", "space_group": "Cm", "property": "magnetic ground state among collinear orders", "method": {"name": "r²SCAN", "program": "dft", "known_error": "On compounds whose moments are Gd's in our tests, it told rightly whether a magnet has a net moment or is an antiferromagnet in 74 of 88, and gave a net moment to 14 of the 68 antiferromagnets. Its competing phases and elements may have used one too. Put on one zero, their energies agreed within 0.13 meV per atom in nine of ten, but about one magnetic run in fifty ended in another state."}, "notes": ["The moments are spins alone, and a site's is that within a sphere whose radius is about 0.4 of its atom's shortest bond.", "The gap in r²SCAN is typically 20 to 30% too narrow, by our tests."], "caution": "Some of these results are doubtful; see the notes after them.", "structure": {"cell": {"a": 8.077, "b": 15.998, "c": 3.552, "beta": 101.28}, "sites": [["Ca", "4b", 0, 0.1127, 0], ["Ca", "4b", 0.1227, 0.3175, 0.3293], ["Gd", "2a", 0.3592, 0, 0.6728], ["B", "2a", 0.7341, 0, 0.3733], ["B", "4b", 0.3093, 0.1944, 0.7549], ["O", "2a", 0.1855, 0, 0.0924], ["O", "2a", 0.5599, 0, 0.2765], ["O", "4b", 0.1521, 0.1718, 0.5572], ["O", "4b", 0.3201, 0.4253, 0.4214], ["O", "4b", 0.3279, 0.269, 0.9502], ["O", "4b", 0.4472, 0.1429, 0.7527]], "relaxed_in": "r²SCAN", "starting_structure": "a measured one from the Crystallography Open Database"}, "values": {"magnetic_order": "antiferromagnetic", "kind_of_order_is_decided_in_this_method": true, "net_moment_μB_per_formula_unit": 0.0, "site_moments_μB": {"Gd": [6.84, -6.84]}, "list_of_orders": [{"order": "the ground state's order (spins opposed in all of the Gd–Gd pairs at 3.55 Å, all at 8.08 Å and half at 8.96 Å)", "energy_meV_per_magnetic_atom": -2.0}, {"order": "spins opposed in all of the Gd–Gd pairs at 3.55 Å, none at 8.08 Å and all at 8.96 Å", "energy_meV_per_magnetic_atom": -2.0}, {"order": "spins opposed in all of the Gd–Gd pairs at 3.55 Å, none at 8.08 Å and none at 8.96 Å", "energy_meV_per_magnetic_atom": -2.0}, {"order": "spins opposed in half of the Gd–Gd pairs at 3.55 Å, all at 8.08 Å and half at 8.96 Å", "energy_meV_per_magnetic_atom": -1.0}, {"order": "parallel spins", "energy_meV_per_magnetic_atom": 0}]}, "ground_state": {"method": "r²SCAN", "program": "dft", "energy_above_hull_meV_per_atom": 0}, "notes_on_the_results": {"notes": ["By their coarse meshes of k-points, the list's energies can be several meV off.", "Spins are opposed in all of the Gd–Gd pairs at 3.55 Å. The spins form alternating (1 1 −1) layers, 3.4 Å apart.", "This is the lowest state found from seven collinear starts. The list's distances and energies, per Gd, are from rougher runs with fewer k-points, on the structure relaxed from parallel spins. With the full k-points, and relaxed only where that promised a gain, this state lies 2.0 meV per Gd below parallel spins. Relaxing this order promised next to no gain, so its structure is the one to which the parallel start relaxed. The list leaves out further states, from 0.0 up."]}}